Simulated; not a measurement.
{"formula": "Sn6SiO8", "space_group": "F-43m", "property": "relaxed structure and formation energy", "method": {"name": "r²SCAN", "program": "dft", "known_error": "On oxides and halides in our tests, it missed measured formation enthalpies by 0.07 eV per atom and volumes by 1% on average. Its competing phases and elements may have used one too. Put on one zero, their energies agreed within 0.13 meV per atom in nine of ten, but about one magnetic run in fifty ended in another state."}, "notes": ["A learned potential took the relaxation's first steps, and DFT finished it. No distortion of lower symmetry was looked for, except any that an order of spins or orbitals brings, so the crystal may be unstable against one.", "The values with spin–orbit coupling rest on a further run, with no atom moved. All the others leave it out.", "The hull is built from a list of measured and predicted phases of these elements, in the same method. Most of those were relaxed by a learned potential and then loosely by DFT, which in a few left the potential's cell as it was.", "A label such as O1 counts that element's sites, in the structure's order.", "The formation energy is relative to grey Sn, diamond Si and O₂ molecules.", "The gap in r²SCAN is typically 20 to 30% too narrow, by our tests."], "structure": {"cell": {"a": 10.358}, "sites": [["Sn", "24f", 0.2411, 0, 0], ["Si", "4c", 0.25, 0.25, 0.25], ["O", "16e", 0.1579, 0.1579, 0.1579], ["O", "16e", 0.8964, 0.8964, 0.8964]], "relaxed_in": "r²SCAN", "before_relaxation": {"source": "a calculated one from the Open Quantum Materials Database", "space_group": "F-43m", "cell": {"a": 10.297}, "sites": [["Sn", "24f", 0.2449, 0, 0], ["Si", "4c", 0.25, 0.25, 0.25], ["O", "16e", 0.1572, 0.1572, 0.1572], ["O", "16e", 0.8925, 0.8925, 0.8925]]}}, "values": {"formation_energy_eV_per_atom": -1.671, "energy_above_hull_meV_per_atom": 54, "cohesive_energy_eV_per_atom": 4.8, "band_gap_eV": 1.75, "gap_is_direct": false, "least_direct_gap_eV": 2.07, "density_g_per_cm3": 5.19, "volume_Å3_per_atom": 18.52, "magnetic_order": "none", "formation_energy_with_spin_orbit_eV_per_atom": -1.662, "band_gap_with_spin_orbit_eV": 1.74, "least_direct_gap_with_spin_orbit_eV": 2.04, "dimensions_of_bonding": 3, "is_polar": false, "nearest_neighbours_Å": {"Si–O": 1.65, "Sn–O": 2.08}, "neighbours": {"Sn": "4 O (2 at 2.08 and 2 at 2.47 Å, the nearest two 94° apart) [SnO₄, all to one side, with angles of 76, 94 and 139°]", "Si": "4 O at 1.65 Å [SiO₄ tetrahedron]", "O1": "1 Si at 1.65 Å and 3 Sn at 2.47 Å", "O2": "3 Sn at 2.08 Å"}, "shortest_distances_of_other_pairs_Å": {"Sn–Sn": 3.53, "Sn–Si": 3.66}, "lowest_mixture_of_other_formulas": [{"formula": "SnO2", "space_group": "P4_2/mnm", "share_of_atoms": 0.6, "formation_energy_eV_per_atom": -1.869, "structure_is_from": "the Materials Project"}, {"formula": "SiO2", "space_group": "P3_221", "share_of_atoms": 0.2, "formation_energy_eV_per_atom": -3.021, "structure_is_from": "the Materials Project"}, {"formula": "Sn", "share_of_atoms": 0.2}], "energy_above_that_mixture_meV_per_atom": 54}, "measured": ["Measured on SiSn6O8 (P63mc): volume 18.77 Å³/atom (diffraction)."], "notes_on_the_results": {"notes": ["Through its 4 O, Sn shares edges with 4 Sn, and corners with 2 Si. Through its 4 O, Si shares corners with 12 Sn.", "Another structure of this formula, a measured one (COD 9010609) in space group P6_3mc, lies 9 meV per atom below the crystal. That structure has a formation energy of −1.680 eV per atom and 18.3 Å³ per atom, and is listed with 30 atoms in its primitive cell. On its own mesh of k-points, that structure's gap is 2.2 eV in r²SCAN.", "No moments survive from a start with parallel spins.", "The band gap is indirect, from X to L. The least direct gap lies at L."]}, "run_times": {"relaxation_and_ground_state": ["r²SCAN single point, 3 runs (15 atoms): from 7 s (3×3×3 k-mesh) to 16 s (4×4×4 k-mesh, spin-polarised) on 4 vCPUs (AMD EPYC), summing to 34 s.", "r²SCAN relaxation (15 atoms, 4×4×4 k-mesh, 4 steps): 12 s on 4 vCPUs (AMD EPYC).", "r²SCAN single point with band energies, 2 runs (15 atoms, 4×4×4 k-mesh): 10 s (bands at 6 k-points) and 18 s (bands at 22 k-points) on 4 vCPUs (AMD EPYC).", "r²SCAN+SOC single point with band energies (15 atoms, 3×3×3 k-mesh, bands at 7 k-points): 11 s on 16 vCPUs (AMD EPYC).", "Together these used 7.9 vCPU-minutes."]}}